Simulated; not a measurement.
{"property": "adsorption energy", "adsorbate": "C2H4", "adsorbate_name": "ethylene", "adsorbate_formula": "C2H4", "surface": "a free monolayer of WSe₂", "series": ["Adsorption of C2H4 on layered materials, changing the material"], "definition": "The energy of the slab with one adsorbate, less those of the relaxed clean slab and the free adsorbate, so that a negative one means binding. It has no zero-point, thermal or spin–orbit term.", "method": "Plane-wave PAW DFT, with a dipole correction and Gaussian smearing of 0.01 eV, extrapolated to none. r²SCAN+rVV10 relaxed the slabs at a cutoff of 570 eV with a shifted 2×2 mesh. rev-vdW-DF2, RPBE-D3, HSE06-D3 and ωB97M-V are self-consistent single points on those structures, at 510 eV (570 for ωB97M-V). D3 is the dftd3 library's, with zero damping for RPBE and Becke–Johnson damping for HSE06. The free adsorbate is in a box, at Γ. The DFT code's cutoffs are the middle of a smooth edge, and its single points have its search for lower electronic states. The slab's runs have no spin, and that with the adsorbate was tested for a magnetic state.", "slab": "The sheet has the bulk crystal's lattice, and one atom is held so that it can't drift. Its cell has 32 Se and 16 W, and one adsorbate on one side, which is 0.66 per nm².", "search": "The learned potential PET-MAD with D3 proposed poses from 80 starts and 48 further moves. DFT took a few steps in 10 trials, and went on to relax 4. The search was for the whole molecule, and didn't look for its reactions, whose products may lie much lower. Starts were put in contact, so a barrier may lie between the gas and a structure here.", "known_errors": "Against 9 measured energies of hydrocarbons, N₂ and CO on graphite or graphene, r²SCAN+rVV10 passed our check. It missed them by 0.01 eV on average (3% of their mean), and changes between like cases by 0.02 eV (7%). The other methods' errors in the energies were 6% in rev-vdW-DF2 and 6% in RPBE-D3. No other layered crystal was checked, so this case counts as unchecked. In 76 adsorptions of molecules on silicon and, less often, its oxide and nitride, mostly weak ones, the mean differences from our values corrected to CCSD(T) were 8% (0.05 eV) for r²SCAN+rVV10, 10% for rev-vdW-DF2, 12% for ωB97M-V, 15% for RPBE-D3 and 17% for HSE06-D3. In 70 random cases, two searches that were at least as thorough as this one differed by over 0.05 eV in five (by up to 1.2 eV, or about 50%), and in a sixth only one of them found a minimum with the molecule whole. So a lower structure is missed in a few per cent or more. In 25 cases, 1.3 to 2 times the area moved the energy by 0.02 eV on average (1%), and 0.19 at most. In 27 cases on nine crystalline faces, a slab half as thick again moved it by 0.01 eV on average (1%) and 0.08 at most, but on rutile TiO₂(110) the thickness moved it by up to 0.3 eV (12%).", "adsorption_energy_eV": {"r²SCAN+rVV10": -0.19, "rev-vdW-DF2": -0.18, "RPBE-D3": -0.24, "HSE06-D3": -0.3, "ωB97M-V": -0.23}, "agreement": "The 5 functionals agree on the sign. They span 0.12 eV, or 63% of r²SCAN+rVV10's value.", "in_r²SCAN+rVV10": {"geometry": {"about": "A bond here is a distance within 0.4 Å of the sum of two covalent radii, or 0.3 Å with H.", "binding": "No atom of it is within bonding distance of the surface, and it has no ordinary hydrogen bond.", "pair_that_comes_nearest_to_a_bond_ang": {"adsorbate C to surface Se": 3.6}, "height_of_its_lowest_C_over_the_outermost_Se_ang": 3.27, "its_most_changed_bonds_free_and_adsorbed_ang": {"C–H": [[1.083, 1.085], [1.083, 1.084], [1.084, 1.084], [1.084, 1.084]], "C–C": [[1.325, 1.326]]}, "largest_move_in_the_slab_but_for_H_ang": {"W": 0.01}, "shortest_distance_to_its_periodic_images_ang": 10.58}, "parts_of_the_energy_eV": {"straining_the_slab": 0.0, "straining_the_adsorbate": 0.0, "joining_the_two_in_those_shapes": -0.19}, "rVV10's_term_within_the_whole_eV": -0.14, "bader_charges_e": {"net_on_the_adsorbate's_atoms": 0.0}, "dipole_of_the_free_adsorbate_debye": 0.0, "shift_of_the_vacuum_level_on_adsorption_eV": -0.03, "vibrations": {"about": "Harmonic and unscaled. The slab is fixed. Modes against the surface are rough, and those under 100 cm⁻¹ aren't listed.", "free_per_cm": [3224, 3194, 3133, 3119, 1683, 1470, 1380, 1245, 1078, 973, 967, 831], "adsorbed_per_cm": [3217, 3189, 3126, 3114, 1674, 1465, 1374, 1240, 1070, 972, 965, 826, 126, 103], "change_of_zero_point_energy_on_adsorption_eV": 0.02}, "structure": {"about": "In Å, from the slab's nearest atom, with z along the outward normal.", "cell_ang": [[13.2, 0.0, 0.0], [-6.6, 11.431, 0.0], [0.0, 0.0, 24.0]], "adsorbate": ["C 1.16 1.44 3.28", "C 1.83 0.30 3.27", "H 1.62 2.37 3.62", "H 0.14 1.51 2.93", "H 1.38 -0.62 2.93", "H 2.85 0.24 3.62"], "nearest_atoms_of_the_slab": ["Se 0.00 0.00 0.00", "Se 3.31 0.00 0.00", "Se 1.65 2.86 0.00", "Se -1.65 2.86 0.00", "Se 1.65 -2.85 0.00", "Se -3.30 0.00 0.00", "Se -1.65 -2.86 0.00", "W 1.65 0.96 -1.66", "Se 4.95 2.86 0.00", "W -1.65 0.95 -1.66"]}}, "orbital_levels_from_the_vacuum_eV": {"about": "A thin slab's edges differ from a thick crystal's, and may be those of either face. An empty level within 1.2 eV of the vacuum is left out.", "r²SCAN+rVV10": {"clean_slab_over_the_whole_zone": {"highest_filled": -5.35, "lowest_empty": -3.65}, "free_adsorbate": {"highest_filled": -6.95}, "clean_slab_on_the_mesh": {"highest_filled": -5.4, "lowest_empty": -3.58}, "with_the_adsorbate_on_the_mesh": {"highest_filled": -5.37, "lowest_empty": -3.54, "shares_of_those_on_the_adsorbate": [0.0, 0.0]}}, "HSE06": {"clean_slab_over_the_whole_zone": {"highest_filled": -5.48, "lowest_empty": -3.44}, "free_adsorbate": {"highest_filled": -7.51}, "clean_slab_on_the_mesh": {"highest_filled": -5.54, "lowest_empty": -3.36}, "with_the_adsorbate_on_the_mesh": {"highest_filled": -5.52, "lowest_empty": -3.33, "shares_of_those_on_the_adsorbate": [0.0, 0.0]}}}, "runs_below": "They are those on the slab with its adsorbate, and any that ran out of memory. The references' had like inputs, and are left out with their warnings. The first steps were stopped after six on purpose, which the DFT code can call a failure.", "run_times": ["search for poses with the learned potential PET-MAD-S 1.6.0 and D3 (54 atoms): 604 s on 16 vCPUs (AMD EPYC).", "r²SCAN+rVV10 first steps from several poses in the DFT code, 3 runs (54 atoms): 407 to 1,629 s each on 8 vCPUs (AMD EPYC, Intel Xeon).", "r²SCAN+rVV10 relaxation, 4 runs (54 atoms): 151 to 1,216 s each on 8 vCPUs (AMD EPYC, Intel Xeon).", "r²SCAN+rVV10 forces at displaced structures, for vibrations, in the DFT code (54 atoms): 2,404 s on 8 vCPUs (AMD EPYC).", "r²SCAN+rVV10 single point, 2 runs (54 atoms): 513 to 566 s each on 16 vCPUs (Intel Xeon).", "rev-vdW-DF2 and RPBE single points (54 atoms): 148 s on 8 vCPUs (Intel Xeon).", "run in the DFT code that needed more memory, 2 runs: 1,142 to 1,250 s each on 8 vCPUs (Intel Xeon).", "HSE06 single point (54 atoms): 851 s on 16 vCPUs (Intel Xeon).", "ωB97M-V single point (54 atoms): 6,144 s on 16 vCPUs (Intel Xeon)."]}